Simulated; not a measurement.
{"formula": "HfZrO4", "space_group": "I4_1md", "property": "second-order optical susceptibility", "method": {"name": "r²SCAN perturbation theory to third order, for the electrons at low frequency with the ions held", "program": "The DFT code, with our own scripts for the figures over directions", "known_error": "In our tests on 17 crystals with gaps over 1.5 eV in r²SCAN, a main entry was typically 15% from the one measured with infrared light and at worst 3 times it, in NaNO₂, and small entries were far rougher."}, "notes": ["The response has local fields but no excitons, and keeps r²SCAN's own gap, which is about 4.8 eV on its k-mesh, though a mesh can miss the band edges.", "d is half of χ⁽²⁾, in Voigt's notation with x, y and z along a, b and c. Symmetry, and Kleinman's at low frequency, gives the entries that aren't listed, and all change sign in the inverted crystal.", "A powder's d is Kurtz and Perry's root mean square over orientations, which ignores phase matching. The largest d is a size, without its sign.", "Miller's ratio is the powder's d over the cube of the mean linear susceptibility.", "The values leave out spin–orbit coupling.", "The remaining notes are on the crystal's structure and ground state.", "The gap in r²SCAN is typically 20 to 30% too narrow, by our tests."], "structure": {"cell": {"a": 7.178, "c": 10.43}, "sites": [["Hf", "8b", 0, 0.2498, 0], ["Zr", "8b", 0, 0.2502, 0.501], ["O", "4a", 0, 0, 0.1514], ["O", "4a", 0, 0, 0.4016], ["O", "4a", 0, 0, 0.6531], ["O", "4a", 0, 0, 0.9029], ["O", "16c", 0.2482, 0.2489, 0.8488]], "relaxed_in": "r²SCAN", "starting_structure": "a calculated one from the Alexandria database"}, "values": {"powder_d_pm_per_V": 0.04, "largest_d_with_pump_and_harmonic_polarised_alike_pm_per_V": 0.05, "light_polarised_for_that_d": "along c", "d_pm_per_V": {"d33": -0.05, "d31": -0.03}, "refractive_indices_for_light_polarised": {"across c": 2.253, "along c": 2.133}, "miller_ratio_pm_per_V": 0.001}, "ground_state": {"method": "r²SCAN", "program": "dft", "energy_above_hull_meV_per_atom": 37, "magnetic_order": "none"}, "run_times": {"this_property": ["r²SCAN DFPT Raman tensors and χ⁽²⁾ with their ground state (24 atoms, 3×3×3 k-mesh, further k-points of its own for the field's response): 77 s on 16 vCPUs (Intel Xeon)."]}}